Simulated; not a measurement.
{"formula": "Ba4Ag6F19", "space_group": "I23", "property": "magnetic ground state among collinear orders", "method": {"name": "r²SCAN", "program": "dft", "known_error": "On oxides and halides that come out as metals without a U in our tests, it told rightly whether a magnet has a net moment or is an antiferromagnet in 25 of 44, and gave moments to 32 of 38 that have no magnetic order. Its competing phases and elements may have used any of our builds. Put on one zero, their energies agreed within 0.13 meV per atom in nine of ten, but about one magnetic run in fifty ended in another state."}, "notes": ["The moments are spins alone, and a site's is that within a sphere whose radius is about 0.4 of its atom's shortest bond.", "A label such as F2 counts that element's sites, in the structure's order.", "Without a U, r²SCAN can turn an insulating oxide or halide with moments into a metal.", "r²SCAN can give a metal moments that are too large, or that the real one lacks, and can choose the wrong order."], "caution": "Some of these results are doubtful; see the notes after them.", "values": {"magnetic_order": "ferromagnetic", "kind_of_order_is_decided_in_this_method": true, "net_moment_μB_per_formula_unit": 5.0, "magnetisation_T": 0.13, "site_moments_μB": {"Ag": 0.48, "F2": 0.05, "F3": 0.14}, "spin_polarisation_at_fermi_level_percent": -100, "whole_band_gap_of_the_insulating_spin_eV": 4.21, "list_of_orders": [{"order": "parallel spins", "energy_meV_per_magnetic_atom": 0}, {"order": "spins opposed in none of the Ag–Ag pairs at 3.37 Å, 1/3 at 3.60 Å and none at 6.35 Å", "energy_meV_per_magnetic_atom": 8.4}, {"order": "spins opposed in 1/3 of the Ag–Ag pairs at 3.37 Å, half at 3.60 Å and none at 6.35 Å", "energy_meV_per_magnetic_atom": 13.9}, {"order": "spins opposed in all of the Ag–Ag pairs at 3.37 Å, half at 3.60 Å and all at 6.35 Å", "energy_meV_per_magnetic_atom": 17.2}]}, "structure": {"cell": {"a": 9.724}, "sites": [["Ag", "12e", 0.1732, 0.5, 0], ["Ba", "8c", 0.1588, 0.1588, 0.1588], ["F", "2a", 0, 0, 0], ["F", "12d", 0.3259, 0, 0], ["F", "24f", 0.0591, 0.2937, 0.6931]], "relaxed_in": "r²SCAN", "starting_structure": "a calculated one from the Alexandria database"}, "ground_state": {"method": "r²SCAN", "program": "dft", "energy_above_hull_meV_per_atom": 31}, "notes_on_the_results": {"notes": ["By their coarse meshes of k-points, the list's energies can be several meV off.", "The polarisation is averaged over about 0.1 eV, and is negative since it favours the minority spin.", "This is the lowest state found from ten collinear starts. The list's distances and energies, per Ag, are from rougher runs with fewer k-points, on the structure relaxed from parallel spins. With the two compared states relaxed and with the full k-points, the best other state lies 7.2 meV per Ag higher. The list leaves out further states, from +18.0 up.", "The ground state's Fermi level lies about 0.3 eV above a gap of about 0.4 eV, with 1 electron between them for every 29 atoms. It is a half-metal, with its gap in the majority spin."]}}